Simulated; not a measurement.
{"property": "core-level binding energies and their shifts (XPS)", "surface": "hydroxylated monoclinic ZrO₂(-111), with 4.5 bridging OH per nm²", "species": "What this step leaves on the surface.", "step": "First ligand exchange, on hydroxylated monoclinic ZrO₂(-111), with 4.5 bridging OH per nm²: Ti(NMe₂)₄ binds at O–H and loses NMe₂ as HNMe₂", "equation": "O–H* + Ti(NMe₂)₄ → O–Ti(NMe₂)₃* + HNMe₂", "notation": "A star marks what is bound to the surface. NMe₂ is dimethylamido.", "molecules": ["Ti(NMe₂)₄, tetrakis(dimethylamido)titanium (TDMAT)", "HNMe₂, dimethylamine"], "structure_from": "r²SCAN+rVV10 in our DFT code relaxed it, after a search with a learned potential. In that functional the step's energy is -2.95 eV, where a negative one is downhill. That doesn't show that the step occurs, and the product may have lower forms.", "series": ["Core levels after a step on several surfaces: Ti(NMe₂)₄ binds at X–H and loses NMe₂ as HNMe₂, changing the surface", "Core levels after a step on hydroxylated monoclinic ZrO₂(-111), with 4.5 bridging OH per nm²: M(NMe₂)₄ binds at O–H and loses NMe₂ as HNMe₂, changing the central atom M", "Core levels after a step on hydroxylated monoclinic ZrO₂(-111), with 4.5 bridging OH per nm²: TiL₄ binds at O–H and loses L as HL, changing the ligand L"], "slab": "The slab was cut from the bulk crystal, with 3 trilayers, of which the lowest is held. Water was split on it, at places that were sought with the learned potential PET-MAD and ranked in r²SCAN+rVV10. Its back has the same ending, which is held too. Here its cell has 78 O, 36 Zr, 29 H, Ti, 6 C and 3 N in all, on 1.33 nm², which makes 0.75 of the added species per nm². Every OH bridges two Zr, whereas half of those on the like face of HfO₂ are terminal, so the two differ in their sites as well as their cation.", "definition": "A binding energy is the energy that takes one electron out of that atom's core shell, with the other electrons relaxed and the nuclei held, as in the main line of an X-ray photoelectron spectrum (XPS). It counts from the clean face's vacuum level, with the substrate's own lines held where they are on the clean face, as spectra are aligned in practice. A measured spectrum counts from the sample's Fermi level, and so lies several eV lower, so it's the distances between the lines here, the substrate's included, that compare with one. A shift is this line less the other, so that a positive one is a higher binding energy. Its initial-state part is the change in the depth of the shell's Kohn–Sham level without a hole, and its final-state part is the rest, which is negative where the hole is better screened. Satellites, multiplets and vibrations are left out.", "method": "Plane-wave PAW DFT in VASP 6.6.1, in r²SCAN, HSE06 and PBEsol, all on that one structure, with a cutoff of 450 eV, real-space projectors, Gaussian smearing of 0.05 eV, the Γ point, and the Coulomb kernel cut off across the vacuum. The PAW files are O, Zr_sv, H, Ti_sv, C and N_GW. Each energy is the difference of two self-consistent total energies, with and without the hole (ΔSCF). The hole is spherical and has no spin, and the rest of the core is frozen. The runs have no spin. The electron leaves the slab. Our own classical correction turns the thin slab, with a hole in every cell, into a thick solid with one hole. It treats the hole as a charge in a layered dielectric (after Komsa and Pasquarello, Phys. Rev. Lett. 110, 095505, 2013), whose permittivity is the slab's own answer to a field in r²SCAN. With a hole the bands' fillings are held, with few or no empty bands, so VASP's warnings of too few bands and of their order are expected. The energy is minimised until a step gains under 3 meV, or for at most 16 steps (twice, if those still gain over 30), in PBEsol from the ground state's orbitals, and then in each other functional from the last one's. That aims at the state which grows out of the ground state, though where the hole pulls an empty level down, electrons can drift into it. Charges are Bader's, from critic2, and count the hole's own. They're only a rough guide to a shift, since a hole makes its atom's basin swell, and the border between two atoms of one element moves easily. So a species' gain of Bader electrons overstates what the hole draws from the slab, most of all where its atom is bonded to the surface. A bond here is a distance within about 0.4 Å of the sum of two covalent radii.", "scale": "The calculation gives only differences, so each functional is made to match one measured line of each element, which no shift depends on: Ti 2p3/2 at 453.8 eV from the Fermi level in titanium (as given by the X-Ray Data Booklet), with HSE06 made to match r²SCAN on TiCl4 gas instead; N 1s at 405.52 eV in NH3 gas (as given by Jana and Herbert, 2023); C 1s at 290.84 eV in CH4 gas (as given by Wang and Chong, 2025); Zr 3d5/2 at 178.8 eV from the Fermi level in zirconium (as given by the X-Ray Data Booklet), with HSE06 made to match r²SCAN on ZrCl4 gas instead; O 1s at 539.9 eV in H2O gas (as given by Ozaki et al., 2016). ", "known_errors": "Our lab check was on OH, water and small molecules on oxides, half of them on TiO₂. r²SCAN missed 14 measured shifts between two lines of one element in one sample by 0.30 eV on average, or 11% of their mean size (HSE06 by 0.31 eV and PBEsol by 0.29 eV), and by 1.1 at most, and had the right sign in 14 of the 14 of 0.2 eV or more. It missed 4 distances between lines of unlike elements by 0.34 eV on average, or 0.16% (HSE06 by 0.26 eV and PBEsol by 0.53 eV), and by 0.5 at most. That met our own marks. It had no case like this one, with such a species on this sort of substrate, so these values' errors may be larger. A transition metal's own line in a compound is less sure: r²SCAN missed 6 measured shifts of Ti, Cr, Fe and Co between gases by 0.45 eV on average, or 18% (HSE06 by 0.30 eV). The scale of Ti and Zr is set in a metallic crystal, and carries over to other materials less well. On such scales r²SCAN's binding energies of gases were off from measurements by -0.1 to +0.1 eV for Sn, -1.2 to -0.3 eV for Ti, -1.1 to -0.3 eV for Cr, +0.3 to +0.4 eV for Fe and +0.2 to +0.9 eV for Co (at most 0.3%), and no other element was tested. A distance between such a line and another element's has that error too, and shifts between like compounds should be surer. On the molecules by which we chose the PAW files, r²SCAN's shifts differed on average from those of all-electron PySCF, whose whole core relaxes, by 0.09 eV for Ti (3%; 3 molecules; 0.10 eV in the final-state part alone), 0.04 eV for N (1%; 8 molecules; 0.02 eV in the final-state part alone), 0.05 eV for C (1%; 10 molecules; 0.03 eV in the final-state part alone), 0.05 eV for Zr (2%; 4 molecules; 0.05 eV in the final-state part alone) and 0.03 eV for O (2%; 8 molecules; 0.05 eV in the final-state part alone). In tests on a few insulators and semiconductors, a line moved by 0.03 eV on average and 0.16 at most with the holes twice as far apart, at the same coverage (21 holes, in PBEsol); by 0.03 eV on average and 0.10 at most with a thicker slab (9 holes, in PBEsol); by 0.01 eV on average and 0.08 at most with a finer k-mesh (15 holes, in PBEsol); by 0.03 eV on average and 0.13 at most with a cutoff of 600 eV and exact projectors (9 holes, in r²SCAN). Between our thin slabs of one compound, the distance of the substrate's own lines from each other varies by up to about 0.4 eV (0.7 in SrTiO₃). No shift of a surface species from a free molecule was checked against measurements, and such a one also has the error of the face's vacuum level. The lines are for this coverage, and include the field of the species in the other cells. In three PBEsol tests outside metals, a quarter of the coverage moved a line by 0.14 to 0.37 eV, or 14 to 27% of the species' change to the vacuum level. A line also depends on its structure: bonds 0.02 Å shorter moved one molecule's Hf 4f by 0.22 eV.", "substrate": {"about": "Its own lines are of a hole on one atom near the clean slab's middle, which is only 5 Å under its outermost atoms, moved by their initial-state shifts to the mean of that element's atoms there.", "binding_energy_eV": {"Zr 3d5/2": {"r²SCAN": 186.1, "HSE06": 186.12, "PBEsol": 185.78}, "O 1s": {"r²SCAN": 534.66, "HSE06": 534.63, "PBEsol": 534.83}}, "standard_deviation_of_those_atoms'_levels_in_r²SCAN_eV": {"Zr": 0.05, "O": 0.22}, "electronic_permittivity_in_the_slab's_middle_in_r²SCAN": 4.9, "change_of_the_vacuum_level_from_the_clean_face's_in_r²SCAN_eV": -0.29}, "lines": [{"line": "Ti 2p3/2", "atom": "Ti1", "which_is": "Ti in C6H18N3Ti, bonded to 3 N, and to 2 O of the surface", "atoms_like_it_with_itself": 1, "bond_lengths_ang": {"N": [1.94, 2.06, 2.09], "surface O": [1.76, 2.09]}, "height_over_the_clean_face's_outermost_heavy_atom_ang": 1.1, "binding_energy_eV": {"r²SCAN": 460.8, "HSE06": 460.8, "PBEsol": 460.55}, "shifts": [{"from": "free Ti(NMe2)4's Ti bonded to 4 N", "eV": {"r²SCAN": 0.23, "HSE06": 0.24, "PBEsol": 0.25}, "initial-state_part_in_r²SCAN_eV": 1.15, "final-state_part_in_r²SCAN_eV": -0.92}], "in_r²SCAN": {"bader_charge_without_and_with_the_hole_e": [2.1, 1.85], "species'_gain_of_bader_electrons_with_the_hole": 0.46, "correction_for_the_hole's_images_already_included_eV": 2.72}}, {"line": "N 1s", "atom": "N2", "which_is": "N in C6H18N3Ti, bonded to 2 C and Ti, and to Zr of the surface", "atoms_like_it_with_itself": 2, "bond_lengths_ang": {"C": [1.46, 1.46], "Ti": [2.06], "surface Zr": [2.4]}, "height_over_the_clean_face's_outermost_heavy_atom_ang": 0.9, "binding_energy_eV": {"r²SCAN": 402.55, "HSE06": 402.64, "PBEsol": 402.73}, "shifts": [{"from": "free Ti(NMe2)4's N bonded to 2 C and Ti", "eV": {"r²SCAN": -0.28, "HSE06": -0.25, "PBEsol": -0.27}, "initial-state_part_in_r²SCAN_eV": 0.74, "final-state_part_in_r²SCAN_eV": -1.02}], "in_r²SCAN": {"bader_charge_without_and_with_the_hole_e": [-1.28, -1.21], "species'_gain_of_bader_electrons_with_the_hole": 0.23, "range_of_the_like_atoms'_initial-state_shifts_from_this_one_eV": [0.0, 0.12], "correction_for_the_hole's_images_already_included_eV": 2.66}}, {"line": "C 1s", "atom": "C3", "which_is": "C in C6H18N3Ti, bonded to 3 H and N", "atoms_like_it_with_itself": 6, "bond_lengths_ang": {"H": [1.09, 1.1, 1.1], "N": [1.46]}, "height_over_the_clean_face's_outermost_heavy_atom_ang": 1.7, "binding_energy_eV": {"r²SCAN": 289.99, "HSE06": 290.01, "PBEsol": 289.95}, "shifts": [{"from": "free Ti(NMe2)4's C bonded to 3 H and N (the mean of 8 such atoms, at 290.83 eV in r²SCAN, which lie from 290.77 to 290.88)", "eV": {"r²SCAN": -0.84, "HSE06": -0.84, "PBEsol": -0.85}, "initial-state_part_in_r²SCAN_eV": 0.29, "final-state_part_in_r²SCAN_eV": -1.13}], "in_r²SCAN": {"bader_charge_without_and_with_the_hole_e": [0.35, -0.77], "species'_gain_of_bader_electrons_with_the_hole": 0.16, "range_of_the_like_atoms'_initial-state_shifts_from_this_one_eV": [-0.15, 0.23], "correction_for_the_hole's_images_already_included_eV": 2.71}}, {"line": "N 1s", "atom": "N4", "which_is": "N in C6H18N3Ti, bonded to 2 C and Ti", "atoms_like_it_with_itself": 1, "bond_lengths_ang": {"C": [1.45, 1.45], "Ti": [1.94]}, "height_over_the_clean_face's_outermost_heavy_atom_ang": 3.0, "binding_energy_eV": {"r²SCAN": 402.24, "HSE06": 402.26, "PBEsol": 402.45}, "shifts": [{"from": "free Ti(NMe2)4's N bonded to 2 C and Ti", "eV": {"r²SCAN": -0.6, "HSE06": -0.64, "PBEsol": -0.55}, "initial-state_part_in_r²SCAN_eV": 0.4, "final-state_part_in_r²SCAN_eV": -1.0}], "in_r²SCAN": {"bader_charge_without_and_with_the_hole_e": [-1.23, -1.19], "species'_gain_of_bader_electrons_with_the_hole": 0.25, "correction_for_the_hole's_images_already_included_eV": 2.86}}, {"line": "Zr 3d5/2", "atom": "Zr5", "which_is": "surface Zr bonded to 6 O, and to N of the species", "atoms_like_it_with_itself": 2, "bond_lengths_ang": {"O": [2.08, 2.09, 2.1, 2.2, 2.2, 2.3], "species N": [2.4]}, "height_over_the_clean_face's_outermost_heavy_atom_ang": -1.5, "binding_energy_eV": {"r²SCAN": 185.99, "HSE06": 186.02, "PBEsol": 185.67}, "shifts": [{"from": "the substrate's own line", "eV": {"r²SCAN": -0.11, "HSE06": -0.1, "PBEsol": -0.11}, "initial-state_part_in_r²SCAN_eV": -0.1, "final-state_part_in_r²SCAN_eV": -0.01}], "in_r²SCAN": {"bader_charge_without_and_with_the_hole_e": [2.65, 2.68], "range_of_the_like_atoms'_initial-state_shifts_from_this_one_eV": [0.0, 0.25], "correction_for_the_hole's_images_already_included_eV": 2.42}}, {"line": "O 1s", "atom": "O6", "which_is": "surface O bonded to 3 Zr, and to Ti of the species", "atoms_like_it_with_itself": 1, "bond_lengths_ang": {"Zr": [2.2, 2.2, 2.32], "species Ti": [2.09]}, "height_over_the_clean_face's_outermost_heavy_atom_ang": -1.0, "binding_energy_eV": {"r²SCAN": 534.5, "HSE06": 534.53, "PBEsol": 534.66}, "shifts": [{"from": "the substrate's own line", "eV": {"r²SCAN": -0.16, "HSE06": -0.1, "PBEsol": -0.17}, "initial-state_part_in_r²SCAN_eV": -0.06, "final-state_part_in_r²SCAN_eV": -0.1}], "in_r²SCAN": {"bader_charge_without_and_with_the_hole_e": [-1.34, -0.84], "correction_for_the_hole's_images_already_included_eV": 2.48}}, {"line": "O 1s", "atom": "O7", "which_is": "surface O bonded to Zr, and to Ti of the species", "atoms_like_it_with_itself": 1, "bond_lengths_ang": {"Zr": [2.1], "species Ti": [1.76]}, "hydrogen_bonds": ["accepted from O, 2.12 Å from the H"], "height_over_the_clean_face's_outermost_heavy_atom_ang": 0.4, "binding_energy_eV": {"r²SCAN": 534.55, "HSE06": 534.52, "PBEsol": 534.7}, "shifts": [{"from": "the substrate's own line", "eV": {"r²SCAN": -0.12, "HSE06": -0.12, "PBEsol": -0.13}, "initial-state_part_in_r²SCAN_eV": 0.01, "final-state_part_in_r²SCAN_eV": -0.13}], "in_r²SCAN": {"bader_charge_without_and_with_the_hole_e": [-1.15, -0.73], "correction_for_the_hole's_images_already_included_eV": 2.61}}], "agreement_of_the_functionals": {"shifts_whose_sign_they_agree_on": 7, "shifts_whose_sign_they_disagree_on": 0, "their_mean_span": "0.03 eV, or 10% of the shifts' mean size"}, "clean_face's_top_atoms'_binding_energies_in_r²SCAN_eV": ["O bonded to H and 2 Zr, 0.0 Å deep: 535.68", "O bonded to H and 2 Zr, 0.3 Å deep: 536.22", "Zr bonded to 7 O, 1.2 Å deep: 186.55", "O bonded to 3 Zr, 1.2 Å deep: 534.07", "Zr bonded to 6 O, 1.7 Å deep: 185.88", "O bonded to 4 Zr, 2.6 Å deep: 534.58", "Zr bonded to 7 O, 2.0 Å deep: 186.24", "O bonded to 3 Zr, 1.8 Å deep: 534.34", "O bonded to 3 Zr, 2.8 Å deep: 534.17"], "structure": {"about": "In Å, with z along the outward normal. The atoms with lines are numbered, and the rest of the species and the slab's nearest atoms follow.", "cell_ang": [[11.97, 0.0, 0.0], [-4.981, 11.115, 0.0], [0.0, 0.0, 25.0]], "atoms": ["Ti1 0.00 0.00 0.00", "N2 0.94 -1.83 -0.14", "C3 0.30 -2.90 0.62", "N4 -0.41 -0.10 1.90", "Zr5 1.01 -1.99 -2.53", "O6 0.58 0.11 -2.01", "O7 -1.62 -0.01 -0.68", "C -0.32 2.80 0.44", "N 0.80 1.93 0.03", "C 1.90 2.17 0.97", "H -0.63 2.55 1.46", "H -0.02 3.85 0.41", "H -1.19 2.68 -0.21", "H 2.41 3.12 0.75", "H 2.64 1.37 0.94", "H 1.52 2.24 1.99", "C 2.30 -1.63 0.39", "H 2.76 -0.76 -0.08", "H 2.93 -2.50 0.17", "H 2.30 -1.51 1.48", "H -0.74 -3.01 0.34", "H 0.80 -3.87 0.42", "H 0.36 -2.71 1.70", "C 0.49 -0.12 3.02", "C -1.78 -0.21 2.37", "H 1.53 0.00 2.71", "H 0.27 0.69 3.73", "H 0.42 -1.06 3.59", "H -2.48 -0.17 1.54", "H -1.93 -1.16 2.92", "H -2.02 0.60 3.07", "O -0.28 -3.55 -2.06", "O 2.98 -1.37 -2.76", "O 0.97 -2.36 -4.60", "Zr -1.59 0.46 -2.73", "H -2.65 -1.84 -0.95", "H 4.71 -1.33 -0.69", "H 3.80 1.66 -0.85", "Zr 1.49 2.09 -2.27", "O 2.25 -3.77 -2.21", "O 3.25 1.05 -1.36", "O -1.09 -1.48 -3.36", "O 0.40 3.92 -2.01", "H -1.70 -5.08 -0.66", "O 5.12 -2.12 -1.06", "O -0.31 2.04 -3.55", "O -3.56 -0.13 -2.59", "O 2.44 -6.35 -1.31", "O -2.66 2.30 -2.58", "H 2.94 -5.66 -0.85", "O 2.51 1.24 -3.88", "O -3.16 -2.57 -1.34", "O 2.93 3.66 -2.23", "Zr -1.43 3.91 -3.03", "Zr 0.70 -5.43 -2.31"]}, "run_times": ["the ground state of a slab in VASP, in PBEsol and then r²SCAN and then HSE06, with its answer to a field (153 atoms): 3,831 s on 16 vCPUs (AMD EPYC).", "a core hole of a slab in VASP, in PBEsol and then r²SCAN and then HSE06, 7 runs (153 atoms): 1,791 to 3,444 s each on 16 vCPUs (AMD EPYC, Intel Xeon)."]}